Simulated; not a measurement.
{"formula": "NdRu2Ge2", "space_group": "I4/mmm", "property": "relaxed structure and formation energy", "method": {"name": "r²SCAN", "program": "our DFT code", "known_error": "On compounds of trivalent lanthanides with 4f in the core in our tests, it missed measured volumes by 1.5% and five formation enthalpies by 0.1 eV per atom on average. Its competing phases and elements may have used one too. Put on one zero, their energies agreed within 0.13 meV per atom in nine of ten, but about one magnetic run in fifty ended in another state."}, "notes": ["A learned potential took the relaxation's first steps, and DFT finished it. No distortion of lower symmetry was looked for, except any that an order of spins or orbitals brings, so the crystal may be unstable against one.", "The hull is built from a list of measured and predicted phases of these elements, in the same method. Most of those were relaxed by a learned potential and then loosely by DFT, which in a few left the potential's cell as it was.", "The states at the Fermi level are averaged over about 0.1 eV.", "The formation energy is relative to double hcp Nd, hcp Ru and diamond Ge.", "Our list of phases has no other structure of this formula, so none was compared.", "Nd is calculated as trivalent, with its 4f electrons held in the core, so their moment and levels are left out. Its PAW file is pslibrary's, regenerated with an added f projector that was set by agreement with VASP.", "Holding 4f in the core leaves false steps in formation energy from one lanthanide to the next. The energy above the hull mostly cancels these steps. A frozen 4f shell overstates the lanthanides' contraction. In our r²SCAN tests against measured cells, insulators' volumes were typically 2% too large with Pr or Nd and 1 to 2% too small with Dy to Tm, against 0.5% too large with Y, La or Lu."], "values": {"formation_energy_eV_per_atom": -0.718, "energy_above_hull_meV_per_atom": 0, "band_gap_eV": 0.0, "states_at_fermi_level_per_eV_per_atom": 0.41, "unenhanced_sommerfeld_coefficient_mJ_per_K2_per_mol_of_atoms": 0.97, "density_g_per_cm3": 8.93, "volume_Å3_per_atom": 18.28, "magnetic_order_without_4f_moments": "none", "dimensions_of_bonding": 3, "is_polar": false, "nearest_neighbours_Å": {"Ru–Ge": 2.43, "Nd–Ru": 3.29}, "neighbours": {"Nd": "8 Ru at 3.29 Å and 8 Ge at 3.31 Å [2 more Ge at 3.66 Å]", "Ru": "4 Ge at 2.43 Å, 4 Ru at 3.02 Å and 4 Nd at 3.29 Å", "Ge": "4 Ru at 2.43 Å, 1 Ge at 2.68 Å and 4 Nd at 3.31 Å [1 more Nd at 3.66 Å]"}, "lowest_mixture_of_other_formulas": [{"formula": "Nd2Ru3Ge5", "space_group": "Ibam", "share_of_atoms": 0.667, "formation_energy_eV_per_atom": -0.681, "structure_is_by_analogy": true}, {"formula": "NdRuGe", "space_group": "P4/nmm", "share_of_atoms": 0.2, "formation_energy_eV_per_atom": -0.724, "structure_is_from": "the Materials Project"}, {"formula": "Ru", "share_of_atoms": 0.133}], "energy_above_that_mixture_meV_per_atom": -119}, "structure": {"cell": {"a": 4.275, "c": 10.003}, "sites": [["Nd", "2a", 0, 0, 0], ["Ru", "4d", 0, 0.5, 0.25], ["Ge", "4e", 0, 0, 0.366]], "relaxed_in": "r²SCAN", "before_relaxation": {"source": "a calculated one from the Materials Project", "space_group": "I4/mmm", "cell": {"a": 4.273, "c": 10.024}, "sites": [["Nd", "2a", 0, 0, 0], ["Ru", "4d", 0, 0.5, 0.25], ["Ge", "4e", 0, 0, 0.366]]}}, "measured": ["The measured magnetic order of its Nd atoms is ferromagnetic, by magnetic measurements, at low temperature (quoted by Szytuła, Materials Science-Poland, 2007). The calculation holds the 4f electrons of Nd in the core, and so leaves out their moments.", "The measured Néel temperature of its Nd atoms is 17 K, by heat capacity and resistivity (Ślaski et al., Le Journal de Physique Colloques, 1988). The calculation holds the 4f electrons of Nd in the core, and so leaves out their moments.", "A real order can be non-collinear, or repeat over a longer distance than any of the few arrangements that are calculated."], "notes_on_the_results": {"notes": ["The relaxed crystal is itself among the listed phases, one from the Materials Project, and the Materials Project or the COD lists a sample in its space group.", "No lower state came from starting with parallel or opposed spins."]}, "run_times": {"relaxation_and_ground_state": ["The learned potential PET-OMat, first guess at the structure, which DFT may not use (5 atoms): 9 s on 4 vCPUs (AMD EPYC).", "Our DFT code, r²SCAN single point, 13 runs: from 6 s (5 atoms, 400 k-points, light settings) to 23 s (10 atoms, 216 k-points, spin-polarised, light settings) on 4 vCPUs (AMD EPYC), summing to 2.6 min.", "Our DFT code, r²SCAN relaxation (5 atoms, 400 k-points, 4 steps): 11 s on 4 vCPUs (AMD EPYC).", "Our DFT code, r²SCAN single point with band energies (5 atoms, 512 k-points, bands at 210 k-points): 13 s on 4 vCPUs (AMD EPYC).", "Together these used 13 vCPU-minutes."]}}